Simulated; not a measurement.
{"formula": "BaAg8Zn4", "space_group": "I4/mmm", "property": "Bader charges", "method": {"name": "r²SCAN, with Bader's analysis of the density", "program": "our DFT code", "known_error": "In our tests on over 100 crystals, our DFT code's and VASP's mean charges of an element differed by 0.01 e in the median, and by about 0.3 e at most, in perchlorates, where our DFT code's match a calculation with all the electrons."}, "notes": ["Sites are numbered by element in the order of the structure's list, and are given only where an element's atoms differ by 0.05 e or more.", "A Bader charge is not an oxidation state: in a salt it's usually smaller, and in an alloy it also counts how the atoms share the space.", "Our own script averages the atoms' charges, and gives any maximum of the density on a bond between two like atoms of a non-metal or metalloid to those atoms.", "Electrons between the atoms, as in an electride, count as an atom's unless the density has a maximum there."], "values": {"mean_charges_e": {"Ba": 1.25, "Ag": -0.22, "Zn": 0.13}, "charges_of_unlike_sites_e": {"Ag1": -0.15, "Ag2": -0.29}, "mean_basin_volumes_Å3": {"Ba": 24.2, "Ag": 19.5, "Zn": 14.8}}, "structure": {"cell": {"a": 9.538, "c": 5.263}, "sites": [["Ba", "2a", 0, 0, 0], ["Ag", "8i", 0.3522, 0, 0], ["Ag", "8j", 0.2702, 0.5, 0], ["Zn", "8f", 0.25, 0.25, 0.25]], "relaxed_in": "r²SCAN", "starting_structure": "a calculated one from the Alexandria database"}, "ground_state": {"method": "r²SCAN", "program": "our DFT code", "energy_above_hull_meV_per_atom": 27, "magnetic_order": "none"}, "run_times": {"this_property": ["Our DFT code, r²SCAN single point with Bader charges (13 atoms, 360 k-points): 41 s on 4 vCPUs (AMD EPYC)."]}}